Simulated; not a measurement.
{"formula": "GaAsO4", "space_group": "I4_1md", "property": "orbital make-up of the electronic states", "method": {"name": "r²SCAN, with Löwdin's projections of the states", "program": "our DFT code", "known_error": "In our tests on 61 crystals, our DFT code and VASP agreed within 0.05 eV on a centre and 1 point on a share nine times in ten, but another choice of orbitals often changes a share by 10 to 60% of itself, and typically moves a centre by 0.1 eV, or by 0.3 for an early metal's d and 0.7 for a metal's p."}, "notes": ["Our DFT code projects the states on free atoms' orbitals, made orthogonal by Löwdin's method, and our own script averages over energy, so counts and shares are approximate.", "A shell's centre is the mean energy of the middle 80% of its filled states, over all its element's atoms, and its marks are the means around their 10% and 90% points. Its count includes its share of the bonds, so a formally empty shell has one too.", "What a shell has below the lowest energy that is counted, as in the 2s bands of N, O and F, is left out, so its count can be short.", "Energies are from the valence-band top, and states are counted down to −12 eV, or −17 for Ga 4s and As 4s. A shell may have gaps between its marks, so its centre is a mean and needn't be a level. Weight in a distant band can pull a mark far out, and the centre too.", "The shares of the highest filled and the lowest empty state are means over any states that are degenerate with them. Those within 0.3 eV can differ, since a flatter band nearby can outweigh that state.", "The rest of the states lies in shells that aren't named, such as most elements' outer s, or in no orbital, as between the atoms.", "The remaining notes are on the crystal's structure and ground state.", "The gap in r²SCAN is typically 20 to 30% too narrow, by our tests."], "caution": "The crystal's structure or ground state is in some doubt; see the notes after the results.", "values": {"filled_shells": {"Ga 4s": {"electrons_per_atom": 0.5, "centre_eV": -6.77, "lower_mark_eV": -9.5, "upper_mark_eV": -4.1}, "Ga 4p": {"electrons_per_atom": 0.7, "centre_eV": -4.54, "lower_mark_eV": -7.0, "upper_mark_eV": -2.3}, "As 4s": {"electrons_per_atom": 0.7, "centre_eV": -10.22, "lower_mark_eV": -11.9, "upper_mark_eV": -7.1}, "As 4p": {"electrons_per_atom": 1.2, "centre_eV": -6.09, "lower_mark_eV": -8.3, "upper_mark_eV": -3.7}, "O 2p": {"electrons_per_atom": 4.9, "centre_eV": -3.22, "lower_mark_eV": -7.2, "upper_mark_eV": -0.9}}, "shares_within_0.3_eV_of_the_valence_band_top_percent": {"O 2p": 99, "the rest": 1}, "shares_within_0.3_eV_of_the_conduction_band_bottom_percent": {"As 4s": 36, "O 2p": 27, "Ga 4s": 8, "As 4p": 4, "Ga 4p": 1, "the rest": 23}, "shares_of_the_highest_filled_state_percent": {"O 2p": 100}, "shares_of_the_lowest_empty_state_percent": {"As 4s": 38, "O 2p": 22, "Ga 4s": 10, "As 4p": 4, "Ga 4p": 1, "the rest": 25}}, "structure": {"cell": {"a": 6.282, "c": 5.801}, "sites": [["Ga", "4a", 0, 0, 0], ["As", "4a", 0, 0, 0.4821], ["O", "8b", 0, 0.1904, 0.7291], ["O", "8b", 0, 0.1931, 0.2603]], "relaxed_in": "r²SCAN", "starting_structure": "a calculated one from the Open Quantum Materials Database"}, "ground_state": {"method": "r²SCAN", "program": "our DFT code", "energy_above_hull_meV_per_atom": 54, "magnetic_order": "none"}, "notes_on_the_results": {"notes": ["The remaining notes are on the crystal's structure and ground state.", "The crystal lies 54 meV per atom above another structure of this formula, a measured one (COD 1518033) in space group P3_121."]}, "run_times": {"this_property": ["Our DFT code, r²SCAN single point with density of states (12 atoms, 6×6×6 k-mesh, 13×13×13 k-mesh for the density of states): 27 s on 16 vCPUs (Intel Xeon)."]}}